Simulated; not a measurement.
{"formula": "MnRu2", "space_group": "Cmcm", "property": "electric field gradients and quadrupole couplings", "method": {"name": "r²SCAN", "program": "dft", "known_error": "In our tests on 74 crystals, none a known magnet or with a U, 83 quadrupole couplings lay typically 10% from the measured ones, but small ones can be far off, and in four salts with nearly degenerate d orbitals Fe's Mössbauer splittings were mostly 1.6 to 3 times too large."}, "notes": ["The gradients are for atoms at rest. Vzz is the tensor's principal value of largest size. A coupling is the size of eQVzz/h, for the isotope's tabulated quadrupole moment Q (Stone, IAEA, INDC(NDS)-0833, 2021). A site's number counts its element's sites in the structure's order.", "The gradients are those of the magnetic state, whose order, uneven filling of the orbitals or slight distortion can give a site a gradient or an asymmetry that the structure's symmetry forbids. Where it makes a site's atoms differ, the largest is given. An NQR line leaves out the hyperfine field of that order, which would split it.", "The remaining notes are on the crystal's structure and ground state.", "r²SCAN can give a metal moments that are too large, or that the real one lacks, and can choose the wrong order.", "r²SCAN's large moments on Mn made several metals' volumes over 5% too large in our tests."], "caution": "Some of these results are doubtful; see the notes after them.", "structure": {"cell": {"a": 2.737, "b": 13.789, "c": 4.274}, "sites": [["Mn", "4c", 0, 0.0581, 0.25], ["Ru", "4c", 0, 0.3898, 0.25], ["Ru", "4c", 0, 0.7243, 0.25]], "relaxed_in": "r²SCAN", "starting_structure": "a calculated one from the Alexandria database"}, "values": {"sites": {"Mn": {"Vzz_1e21_V_per_m2": -0.51, "asymmetry": 0.85, "Vzz_axis": "along c", "isotope": "55Mn", "quadrupole_coupling_size_MHz": 4.07, "highest_NQR_line_MHz": 1.1}, "Ru1": {"Vzz_1e21_V_per_m2": 3.8, "asymmetry": 0.06, "isotope": "101Ru", "quadrupole_coupling_size_MHz": 42.3, "highest_NQR_line_MHz": 12.7}, "Ru2": {"Vzz_1e21_V_per_m2": -1.86, "asymmetry": 0.38, "isotope": "101Ru", "quadrupole_coupling_size_MHz": 20.7, "highest_NQR_line_MHz": 6.04}}}, "ground_state": {"method": "r²SCAN", "program": "dft", "energy_above_hull_meV_per_atom": 35, "magnetic_order": "antiferromagnetic"}, "notes_on_the_results": {"notes": ["By Löwdin's projections, Mn's d orbitals hold 5.59 electrons, and dxy + dx²−y² − (dxz + dyz)/2 − dz² is −0.01, with z along the axis of Vzz. These counts move charge from anions to cations, so they compare only between sites with like neighbours, and to about 0.03 electron. A positive imbalance makes Vzz more positive, but uneven p orbitals, which aren't counted, often outweigh it.", "At Ru1 and Ru2, a coarser mesh of k-points may change the gradient by up to a quarter, or by 0.04 × 10²¹ V/m² where it is small.", "Where the asymmetry is near 1, Vzz's sign and axis say little."]}, "run_times": {"this_property": ["r²SCAN single point with electric field gradients, 2 runs (12 atoms, spin-polarised): 43 s (540 k-points) and 82 s (1,134 k-points) on 16 vCPUs (AMD EPYC).", "r²SCAN single point (12 atoms, 540 k-points, spin-polarised): 43 s on 16 vCPUs (AMD EPYC).", "Together these used 45 vCPU-minutes."]}}